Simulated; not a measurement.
{"formula": "WTe2", "space_group": "P6_3/mmc", "property": "vacancy", "of": {"defect": "W vacancy", "charge": 0}, "method": {"name": "r²SCAN+rVV10 supercell, relaxed in a fixed cell", "program": "our DFT code", "known_error": "In 25 pure metals the vacancy's energy was 0.3 eV from the measured one on average and up to 1.1 eV off, and five vacancies other than O's in compounds with a gap were 0.2 to 1.1 eV too low; no alloy or metallic compound was checked, and of magnetic compounds only two oxides, whose O vacancies were 0.3 and 0.9 eV too high."}, "notes": ["Those differ slightly, which adds to the error of any difference between the runs, and can by itself fail a check.", "It is in a supercell of 72 atoms that repeats every 12.3 Å.", "In the compound the chemical potential of W is at most its element's, and wherever it is lower, the vacancy costs less by as much.", "Only the neutral defect was calculated, though in a crystal with a gap a charged one may cost less.", "The values leave out spin–orbit coupling.", "The remaining notes are on the crystal's structure and ground state.", "A real form can lie above another if it is made at high pressure or temperature. DFT can also misrank two forms, as r²SCAN puts rutile above anatase, and hcp Co above bcc.", "Without spin–orbit coupling, a narrow gap in r²SCAN+rVV10 of a compound of Sb, Te, Hg or Tl can be too wide as well as too narrow.", "With spin–orbit coupling a gap in r²SCAN+rVV10 is usually too narrow, so it needn't be nearer the real one than the gap without."], "caution": "Some of these results are doubtful; see the notes after them.", "structure": {"cell": {"a": 3.539, "c": 14.212}, "sites": [["W", "2c", "1/3", "2/3", 0.25], ["Te", "4f", "1/3", "2/3", 0.6234]], "relaxed_in": "r²SCAN+rVV10", "starting_structure": "a calculated one from the Materials Project"}, "values": {"formation_energy_with_its_atom_put_in_its_element_eV": 3.26, "the_same_with_no_atom_moved_eV": 3.6, "element_as": "bcc W (space group Im-3m)", "change_of_net_moment_muB": 4.0, "is_lower_by_another_search": true}, "ground_state": {"method": "r²SCAN+rVV10", "program": "our DFT code", "energy_above_hull_meV_per_atom": 30, "magnetic_order": "none"}, "notes_on_the_results": {"notes": ["Relaxing moves the nearest atoms: 6 Te by 0.08 to 0.22 Å inwards. The only distance that shortens by 0.4 Å or more, to under 3.6 Å, is Te–Te, from 3.60 to 3.15 Å.", "The crystal's gap in r²SCAN+rVV10 is 0.97 eV, and the vacancy leaves 6.0 empty states in it, about 0.6 eV above the valence band. Further empty levels lie down to about 0.1 eV under the conduction band, and its filled levels lie up to about 0.1 eV above the valence band.", "A learned potential (PET-OMat) gave DFT its first guess, and found no other low minimum by pushing the atoms around this vacancy. Five further starting structures for DFT had a new bond or two between the vacancy's anions. One of those gave the lowest form. Also relaxed: the same site from a starting structure with bonded anions, 0.05 eV higher (its largest move is Te's 0.26 Å and its shortest new contact is Te–Te at 3.12 Å); the same site from its first guess, 0.08 eV higher (its largest move is W's 0.16 Å); the same site from a starting structure with bonded anions, 0.13 eV higher (its largest move is W's 0.21 Å and its highest filled level lies about 0.3 eV above the valence band).", "Our separate study of its charges, by VASP in the same functional, gave the neutral vacancy 2.86 eV against its element. So a lower form may have been missed here, though that study's supercell and single k-point may account for a few tenths of an eV.", "The remaining notes are on the crystal's structure and ground state.", "The crystal lies 30 meV per atom above another structure of this formula, one from the Materials Project in space group Pmn2_1."]}, "run_times": {"this_property": ["The learned potential PET-OMat, relaxations of a supercell with a vacancy (71 atoms, 1 defect position): 35 s on 16 vCPUs (AMD EPYC).", "Our DFT code, r²SCAN+rVV10 relaxation in a fixed cell, 13 runs (2×2×2 k-mesh): from 81 s (71 atoms, 7 steps) to 5.7 min (71 atoms, spin-polarised, 9 steps) on 16 vCPUs (AMD EPYC), summing to 40 min.", "Our DFT code, r²SCAN+rVV10 single point, 20 runs (71 atoms, spin-polarised): from 60 s to 3.6 min (both of those: 2×2×2 k-mesh) on 16 vCPUs (AMD EPYC), summing to 44 min.", "Our DFT code, r²SCAN+rVV10 single point, 2 runs (6 atoms): 6 s (96 k-points) and 7 s (216 k-points) on 4 vCPUs (AMD EPYC).", "Our DFT code, r²SCAN+rVV10 single point, 6 runs (71 atoms, 2×2×2 k-mesh, spin-polarised): 12 to 38 min each on 16 vCPUs (AMD EPYC), summing to 2.1 h.", "Together these used 56 vCPU-hours.", "Its runs, timed or not, include those on the perfect crystal, but not any shared ones behind its element's energy."]}}